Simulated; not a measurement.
{"formula": "VO", "space_group": "Pmmn", "property": "each d shell's own U and V, and the gap and moments with them", "method": {"name": "linear response for U and V, starting from the crystal as relaxed in r²SCAN+U (U = 1 eV on V)", "program": "dft", "settings": {"element": "V"}, "run_in": "PBEsol+U+V", "as_run": ["The DFT code calculated U and V by linear response in PBEsol, in the ground state's magnetic order and with no atom moved, and repeated that until they were self-consistent."], "by_quantity": ["band gap, spin moment of V: PBEsol with its own U and V"], "in_general": "U, the repulsion within a d shell, and V, that with the ligands' p shells, come from their occupations' response to shifted levels, self-consistently in PBEsol, on the ground state's structure and magnetic order. A U belongs to its functional and orbitals, here the 2+ ions'. Gaps missed measured ones by 0.7 eV on average. A 3d oxide's valence top can be falsely O p, as in LiCoO₂. The DFT code calculates the states, their responses and each U and V. Our own scripts take means, gaps and orbitals' shares from its outputs, and the middle of any V that it gives only as a range.", "caveats": ["U and V are calculated, but the orbitals on which they act were chosen here partly for giving gaps nearer to some measured ones, perhaps including this crystal's.", "Real VO has many of both its V and its O sites empty. This is the ideal structure, with none empty."]}, "notes": ["The DFT code calculated U and V by linear response in PBEsol, in the ground state's magnetic order and with no atom moved, and repeated that until they were self-consistent."], "structure": {"origin_choice": 2, "cell": {"a": 3.149, "b": 4.299, "c": 2.958}, "sites": [["V", "2a", 0.25, 0.25, 0.2146], ["O", "2b", 0.25, 0.75, 0.2819]], "relaxed_in": "r²SCAN+U (U = 1 eV on V)", "starting_structure": "a calculated one from the Materials Project"}, "values": {"mean_U_by_linear_response_in_eV": 5.88, "mean_V_to_the_ligands_by_linear_response_in_eV": 0.7, "band_gap_by_PBEsol+U+V_in_eV": 3.3, "largest_moment_of_an_atom_by_PBEsol+U+V_in_μB": 2.25, "d_share_of_the_valence-band_top_by_PBEsol+U+V_in_%": 76}, "notes_on_the_results": {"notes": ["U: V 5.88 eV. V: V–O 0.67 to 0.72 eV at 2.16 Å.", "Raising the d levels of one V atom drives electrons out of its shell at 0.110 per eV with the potential held, and at 0.0680 once the other electrons have responded. U is roughly the difference of those two rates' reciprocals.", "Occupations of the natural d orbitals, out of 1: V, 3.49 electrons, majority 0.98 × 3, 0.13 × 2 and minority 0.10 × 2, 0.04 × 3.", "Band gap: U and V give 3.30 eV, the same U alone gives 3.34 eV, and plain PBEsol gives 0.18 eV.", "Moments within atomic spheres, with U and V, with the same U alone and with neither, in turn: V 2.25, 2.26 and 1.81 μB.", "Within 0.3 eV of the k-mesh's band edges, the valence band is 76% V d and 23% O p, and the conduction band almost wholly of other orbitals than V d and O p. Here d is counted on the 2+ ions' orbitals, and the other orbitals are all the rest, such as s bands and the other cations' empty shells."]}, "run_times": {"this_calculation": ["PBEsol+U+V self-consistent Hubbard parameters by DFPT with ground states and bands (8 atoms, 32 k-points, 8-point q-mesh, spin-polarised): 65 s on 16 vCPUs (AMD EPYC)."]}}